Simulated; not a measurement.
{"formula": "MgZnSe2", "space_group": "Pmn2_1", "property": "Seebeck coefficient against doping and temperature", "of": {"carriers": "holes"}, "method": {"name": "Boltzmann equation at a constant relaxation time, on r²SCAN's bands with spin–orbit coupling and without rVV10", "program": "The DFT code and BoltzTraP2 26.3.1", "known_error": "In our only tests with gaps over 1 eV in r²SCAN, on three oxides and TiCoSb, whose gaps reach 2.2 eV, it fell short of all 14 measured coefficients, typically by a third. Our checks add no k-points between the lines that a note describes, so a value can occasionally be off by several times what they show, above all where many bands cross near an edge, as in a supercell."}, "notes": ["Each mass is that of one parabolic band with as many holes and the same conductivity or Seebeck coefficient.", "The values without an axis are for grains of all orientations side by side.", "While one sign of carrier conducts, the coefficient depends on how the relaxation time changes with energy, and not on its length. The second set of values has scattering in proportion to the density of states, which in doped crystals missed measurements by more, nearly always falling short, and sometimes had the wrong sign.", "Doping only moves the Fermi level in the static crystal's bands, which is crude at 10²¹ per cm³. Phonon drag and polarons are left out, and whether the crystal can be so doped or so heated isn't calculated.", "The remaining notes are on the crystal's structure and ground state.", "The gap in r²SCAN+rVV10 is typically 20 to 30% too narrow, by our tests."], "caution": "Some of these results are doubtful; see the notes after them.", "structure": {"cell": {"a": 4.08, "b": 8.203, "c": 5.783}, "sites": [["Mg", "2a", 0, 0.1315, 0], ["Zn", "2a", 0, 0.6188, 0.004], ["Se", "2a", 0, 0.3832, 0.264], ["Se", "2a", 0, 0.8679, 0.2374]], "relaxed_in": "r²SCAN+rVV10", "starting_structure": "a calculated one from the Alexandria database"}, "values": {"net_doping_per_cm3": [1e+18, 1e+19, 1e+20, 1e+21], "seebeck_coefficient_microvolt_per_K": {"300 K": [538, 344, 172, 51], "600 K": [648, 450, 259, 101], "900 K": [709, 511, 316, 145]}, "seebeck_coefficient_with_scattering_by_density_of_states_microvolt_per_K": {"300 K": [444, 254, 106, 24], "600 K": [568, 372, 189, 54], "900 K": [634, 436, 244, 84]}, "seebeck_coefficient_by_axis_microvolt_per_K": {"a": {"300 K": [525, 332, 167, 44], "600 K": [640, 442, 252, 93], "900 K": [701, 503, 309, 139]}, "b": {"300 K": [560, 364, 177, 56], "600 K": [656, 458, 264, 107], "900 K": [717, 519, 324, 152]}, "c": {"300 K": [546, 351, 174, 56], "600 K": [654, 456, 265, 108], "900 K": [715, 517, 322, 148]}}, "conductivity_over_relaxation_time_1e18_per_ohm_m_s": {"300 K": [0.03, 0.3, 2.8, 23], "600 K": [0.026, 0.26, 2.6, 22], "900 K": [0.024, 0.24, 2.3, 21]}, "conductivity_over_relaxation_time_by_axis_1e18_per_ohm_m_s": {"a": {"300 K": [0.045, 0.44, 4.0, 31], "600 K": [0.037, 0.37, 3.6, 29], "900 K": [0.032, 0.32, 3.1, 27]}, "b": {"300 K": [0.017, 0.17, 1.8, 15], "600 K": [0.017, 0.17, 1.7, 15], "900 K": [0.016, 0.16, 1.6, 14]}, "c": {"300 K": [0.027, 0.27, 2.6, 23], "600 K": [0.025, 0.25, 2.5, 22], "900 K": [0.023, 0.23, 2.3, 21]}}, "fermi_level_below_the_valence_band_top_eV": {"300 K": [-0.09, -0.03, 0.05, 0.21], "600 K": [-0.25, -0.13, 0.0, 0.2], "900 K": [-0.43, -0.25, -0.07, 0.17]}, "conductivity_mass_in_electron_masses": {"300 K": [0.94, 0.95, 1.0, 1.2], "600 K": [1.1, 1.1, 1.1, 1.3], "900 K": [1.2, 1.2, 1.2, 1.4]}, "seebeck_mass_in_electron_masses": {"300 K": [1.4, 1.4, 1.6, 1.7], "600 K": [1.7, 1.7, 1.7, 1.8], "900 K": [1.8, 1.8, 1.8, 1.9]}, "highest_power_factor_over_relaxation_time_1e10_W_per_m_K2_s": {"300 K": 8.9, "600 K": 24, "900 K": 44}, "doping_at_that_power_factor_per_cm3": {"300 K": 2e+20, "600 K": 5e+20, "900 K": 1e+21}, "seebeck_coefficient_at_that_power_factor_microvolt_per_K": {"300 K": 124, "600 K": 139, "900 K": 145}, "gap_of_these_bands_eV": 2.43}, "ground_state": {"method": "r²SCAN+rVV10", "program": "dft", "energy_above_hull_meV_per_atom": 25, "magnetic_order": "none"}, "notes_on_the_results": {"notes": ["The bands have a gap of 2.43 eV, against a gap of 2.54 eV without spin–orbit coupling.", "Within 0.3 eV of their top, the valence bands have maxima at Γ (one valley) and at Γ (one valley, 0.03 eV lower).", "The sums count the calculated bands' states within 1.2 eV of the band edges, with BoltzTraP2's limit on the Fermi function's argument (fd._FD_XMAX) set to 60. For the second set, our script finds the mean squared velocity at each energy in bins of 0.005 meV, on up to eight randomly shifted k-meshes.", "BoltzTraP2 interpolated the bands from 508 k-points that symmetry leaves distinct, and misses further points near the edges by about 1 meV. The crystal's lattice planes lie up to 8.2 Å apart, so each k-point near a band edge was put on a line of 12 across the zone, at right angles to those planes. As a check, the sums were repeated with lines of half as many, and with a Fourier series that is smoother from one line to the next, each time with other random shifts. That changes the given tables of Seebeck coefficients and conductivities by 2% or less, with a coefficient's size taken as at least 86 μV/K and at most 500.", "The highest power factor is sought among the dopings of 10¹⁷ to 10²¹ per cm³ that give the coefficient the carriers' own sign, and leave the Fermi level within 0.5 eV of the gap. At 900 K it is still rising at one of those limits."]}, "run_times": {"this_property": ["r²SCAN single point, 2 runs (8 atoms): 10 s (48 k-points) and 13 s (210 k-points) on 4 vCPUs.", "r²SCAN single point with band energies, 2 runs (8 atoms, 48 k-points): 6 s (bands at 4 k-points) and 13 s (bands at 87 k-points) on 4 vCPUs (AMD EPYC).", "r²SCAN+SOC single point with band energies, 3 runs (8 atoms, 48 k-points): from 30 s (bands at 48 k-points) to 32 s (bands at 85 k-points) on 16 vCPUs (AMD EPYC), summing to 93 s.", "r²SCAN+SOC single point with band energies, 3 runs (8 atoms, 48 k-points): from 27 s (bands at 4 k-points) to 6.1 min (bands at 153 k-points) on 4 vCPUs, summing to 9.1 min.", "BoltzTraP2, band interpolation and Boltzmann transport, 3 runs (8 atoms, 16 bands): from 30 s to 51 s (both of those: 508 irreducible k-points) on 4 vCPUs (AMD EPYC), summing to 2.2 min.", "BoltzTraP2, band interpolation and search for valleys (8 atoms, 16 bands, 209 irreducible k-points): 9 s on 4 vCPUs (AMD EPYC).", "Together these used 73 vCPU-minutes."]}}